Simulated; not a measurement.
{"formula": "Ca2HfZrAs4", "space_group": "P2/m", "property": "orbital make-up of the electronic states", "method": {"name": "r²SCAN, with Löwdin's projections of the states", "program": "our DFT code", "known_error": "In our tests on 61 crystals, our DFT code and VASP agreed within 0.05 eV on a centre and 1 point on a share nine times in ten, but another choice of orbitals often changes a share by 10 to 60% of itself, and typically moves a centre by 0.1 eV, or by 0.3 for an early metal's d and 0.7 for a metal's p."}, "notes": ["Our DFT code projects the states on free atoms' orbitals, made orthogonal by Löwdin's method, and our own script averages over energy, so counts and shares are approximate.", "A shell's centre is the mean energy of the middle 80% of its filled states, over all its element's atoms, and its marks are the means around their 10% and 90% points. Its count includes its share of the bonds, so a formally empty shell has one too.", "Energies are from the Fermi level, and states are counted down to −17 eV. A shell may have gaps between its marks, so its centre is a mean and needn't be a level. Weight in a distant band can pull a mark far out, and the centre too.", "Densities of states are of both spins, and are converged to about 5%, except beside narrow peaks and in dips. Those at the Fermi level are averaged over about 0.1 eV, so beside a steep edge they take in its tail.", "The rest of the states lies in shells that aren't named, such as most elements' outer s, or in no orbital, as between the atoms. Most metals' empty p shells aren't projected on, so their neighbours' counts and shares take in part of that weight.", "The empty d shell of Ca is projected on for the shares, and not for the counts.", "The d shell of Ca is wide enough to take in part of the neighbours' states, so its weight at the Fermi level can be too high.", "These states are calculated without spin–orbit coupling, which would split Hf 5d."], "values": {"filled_shells": {"Hf 5d": {"electrons_per_atom": 2.7, "centre_eV": null, "lower_mark_eV": null, "upper_mark_eV": -1.5}, "Zr 4d": {"electrons_per_atom": 2.8, "centre_eV": null, "lower_mark_eV": null, "upper_mark_eV": -1.4}, "As 4s": {"electrons_per_atom": 1.6, "centre_eV": -10.62, "lower_mark_eV": -11.3, "upper_mark_eV": -9.1}, "As 4p": {"electrons_per_atom": 4.3, "centre_eV": -2.53, "lower_mark_eV": -4.1, "upper_mark_eV": -1.1}}, "states_at_the_fermi_level_per_eV_per_atom": 0.12, "mean_states_per_eV_per_atom_in_ranges_from_the_fermi_level": {"−1.5 to 0 eV": 0.37, "−0.3 to 0 eV": 0.1, "0 to 0.3 eV": 0.12, "0 to 1.5 eV": 0.32}, "shares_at_the_fermi_level_percent": {"As 4p": 41, "Zr 4d": 23, "Hf 5d": 16, "Ca 3d": 16, "the rest": 4}, "states_at_the_fermi_level_per_eV_per_atom_of_its_element": {"Ca 3d": 0.075, "Hf 5d": 0.15, "Zr 4d": 0.21, "As 4s": 0.001, "As 4p": 0.096}}, "structure": {"cell": {"a": 6.848, "b": 3.953, "c": 7.15, "beta": 108.61}, "sites": [["Ca", "1a", 0, 0, 0], ["Ca", "1e", 0.5, 0.5, 0], ["Hf", "1f", 0, 0.5, 0.5], ["Zr", "1g", 0.5, 0, 0.5], ["As", "2m", 0.2395, 0, 0.7245], ["As", "2n", 0.2562, 0.5, 0.2744]], "relaxed_in": "r²SCAN", "starting_structure": "a calculated one from the Alexandria database"}, "ground_state": {"method": "r²SCAN", "program": "our DFT code", "energy_above_hull_meV_per_atom": 1, "magnetic_order": "none"}, "notes_on_the_results": {"notes": ["Part of Hf 5d lies far down, among the s bands, which pull its lower mark down to −9.0 eV, and can pull its centre too, which comes out at −3.20 eV, so neither is given as a value.", "Part of Zr 4d lies far down, among the s bands, which pull its lower mark down to −7.9 eV, and can pull its centre too, which comes out at −2.91 eV, so neither is given as a value.", "Within 1.5 eV of the Fermi level the density of states, per eV and atom and averaged over about 0.1 eV, is highest (0.78) at −1.30 eV. Within 1.5 eV of the Fermi level it is lowest (0.098) at −0.05 eV."]}, "run_times": {"this_property": ["Our DFT code, r²SCAN single point with density of states, 2 runs (8 atoms, 324 k-points, 1,700-point k-mesh for the density of states): 35 to 43 s each on 16 vCPUs (AMD EPYC).", "Of these, the runs added for the analysis of the shells (methods run: r²SCAN) used 11 vCPU-minutes.", "Of these, the runs added for the analysis of the Fermi level (methods run: r²SCAN) used 9.3 vCPU-minutes.", "A calculation may also rest on runs that weren't added for it."]}}